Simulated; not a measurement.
{"formula": "SrPu2Se4", "space_group": "Cmcm", "property": "magnetic ground state among collinear orders", "method": {"name": "r²SCAN+rVV10", "program": "dft", "known_error": "On compounds of Ce, Yb and the actinides in our tests, it told rightly whether a magnet has a net moment or is an antiferromagnet in 29 of 41, and gave moments to 30 of 43 that have no magnetic order."}, "notes": ["The moments are spins alone, and a site's is that within a sphere whose radius is about 0.4 of its atom's shortest bond.", "A label such as Se1 counts that element's sites, in the structure's order.", "The values with spin–orbit coupling rest on a further run, with no atom moved and the spins started along c. All the others leave it out. A small change in an actinide's spin doesn't show that the coupling matters little.", "A partly filled 5f shell has several states in r²SCAN, and a calculation can end in one that is up to 0.1 eV per atom above the lowest, with another gap and another ranking of the magnetic orders.", "The moments on plutonium are the spins alone, without the orbital moment, which opposes the spin and is usually as large or larger. The real moments on plutonium, and their order, may be quite different, or they may vanish. With five 5f electrons plutonium's real moment is about 1 μB at most, and with six it is zero, so a larger spin here doesn't mean a larger real moment.", "r²SCAN puts the filled 5f levels of plutonium too high and the empty ones too low, so the real gap may be much wider than r²SCAN's.", "The ground state's two gaps alone don't show whether spin–orbit coupling has inverted the bands.", "With spin–orbit coupling a gap in r²SCAN+rVV10 is usually too narrow, unless the bands are inverted, so it needn't be nearer the real one than the gap without."], "caution": "Some of these results are doubtful; see the notes after them.", "structure": {"cell": {"a": 4.196, "b": 13.847, "c": 14.034}, "sites": [["Sr", "4c", 0, 0.1134, 0.25], ["Pu", "8f", 0, 0.3665, 0.0683], ["Se", "4a", 0, 0, 0], ["Se", "4c", 0, 0.4552, 0.25], ["Se", "8f", 0, 0.2707, 0.6177]], "relaxed_in": "r²SCAN+rVV10", "starting_structure": "a calculated one from the Alexandria database"}, "values": {"magnetic_order": "ferrimagnetic", "kind_of_order_is_decided_in_this_method": true, "net_moment_μB_per_formula_unit": 5.0, "magnetisation_T": 0.29, "site_moments_μB": {"Pu": [4.78, -4.77], "Se1": [0.0, -0.08], "Se2": [0.0, -0.06], "Se3": [0.01, -0.02, -0.07]}, "with_spin_orbit": {"sizes_of_spin_moments_μB": {"Pu": 4.59}, "net_spin_moment_μB_per_formula_unit": 4.85}, "without_it_on_the_same_k_points": {"sizes_of_spin_moments_μB": {"Pu": 4.78}, "net_spin_moment_μB_per_formula_unit": 5.0}}, "ground_state": {"method": "r²SCAN+rVV10", "program": "dft", "energy_above_hull_meV_per_atom": 49}, "notes_on_the_results": {"notes": ["By their coarse meshes of k-points, the list's energies can be several meV off.", "The crystal lies 49 meV per atom above another structure of this formula, one built by analogy with a form of SrCe₂Se₄, in space group I-42d.", "Spins are opposed in half of the Pu–Pu pairs at 4.16 Å and in none at 4.20 Å. The pairs that Se bridges at over 140° are Pu–Se–Pu at 5.91 Å (180°), half opposed.", "This is the lowest state found from 13 collinear starts. The list's distances and energies, per Pu, are from rougher runs with fewer k-points, on the structure to which parallel spins first relaxed. With the two compared states relaxed and with the full k-points, this state lies 7.6 meV per Pu below parallel spins. The order that is lowest in the list ends 13.0 meV per Pu above this one. The list leaves out further states, from +2.9 up. In the list, the states at 0, +2.4 and +5.5 are metals.", "Parallel spins gain 14.5 meV per Pu by a distortion that changes the crystal's symmetry, to which an opposed order led, and the comparison allows for that. Much of that gain may come from another filling of the f orbitals, and not from the atoms' moves.", "A distortion to a lower symmetry shifts atoms by up to 0.01 Å, which is averaged out in the structure that is given."]}}